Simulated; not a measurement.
{"formula": "RbNiVS3", "space_group": "P2_1/m", "property": "Bader charges", "method": {"name": "r²SCAN, with Bader's analysis of the density", "program": "our DFT code", "known_error": "In our tests on over 100 crystals, our DFT code's and VASP's mean charges of an element differed by 0.01 e in the median, and by about 0.3 e at most, in perchlorates, where our DFT code's match a calculation with all the electrons."}, "notes": ["Sites are numbered by element in the order of the structure's list, and are given only where an element's atoms differ by 0.05 e or more.", "A Bader charge is not an oxidation state: in a salt it's usually smaller, and in an alloy it also counts how the atoms share the space.", "Our own script averages the atoms' charges, and gives any maximum of the density on a bond between two like atoms of a non-metal or metalloid to those atoms.", "Electrons between the atoms, as in an electride, count as an atom's unless the density has a maximum there.", "The remaining notes are on the crystal's structure and ground state.", "Without a U, r²SCAN can turn an insulating sulfide or selenide with moments into a metal, as r²SCAN did GaV₄S₈ in our tests, though most such metals had no gap in HSE06 either.", "r²SCAN can give a metal moments that are too large, or that the real one lacks, and can choose the wrong order."], "structure": {"cell": {"a": 8.505, "b": 3.571, "c": 9.378, "beta": 118.4}, "sites": [["Rb", "2e", 0.0171, 0.25, 0.2556], ["Ni", "2e", 0.5178, 0.25, 0.601], ["V", "2e", 0.4662, 0.25, 0.1552], ["S", "2e", 0.3434, 0.25, 0.864], ["S", "2e", 0.6578, 0.25, 0.4406], ["S", "2e", 0.7287, 0.25, 0.8558]], "relaxed_in": "r²SCAN", "starting_structure": "a calculated one from the Open Quantum Materials Database"}, "values": {"mean_charges_e": {"Rb": 0.82, "Ni": 0.5, "V": 1.57, "S": -0.96}, "charges_of_unlike_sites_e": {"S1": -1.01, "S2": -0.87, "S3": -1.0}, "mean_basin_volumes_Å3": {"Rb": 26.4, "Ni": 11.4, "V": 9.3, "S": 25.7}}, "ground_state": {"method": "r²SCAN", "program": "our DFT code", "energy_above_hull_meV_per_atom": 50, "magnetic_order": "ferrimagnetic", "kind_of_order_is_decided_in_this_method": false}, "run_times": {"this_property": ["Our DFT code, r²SCAN single point with Bader charges (12 atoms, 400 k-points, spin-polarised): 80 s on 16 vCPUs (Intel Xeon)."]}}